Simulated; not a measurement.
{"material": "amorphous Ba₀.₈Zr₀.₂O₁.₂ on InGaAs₂", "family": "amorphous insulators on silicon, germanium and other cubic channels", "design": {"channel": "InGaAs2", "host": "Ba", "guest": "Zr", "share": 0.2, "nitrogen": 0}, "what": "one periodic stack of amorphous Ba₀.₈Zr₀.₂O₁.₂ and InGaAs₂(001), with two interfaces", "formula": "Ba44Ga24In24Zr11As40O78", "method": "A stack is periodic, with two abrupt interfaces on InGaAs₂(001), and has no native oxide, interlayer, hydrogen or fixed charge. Both of the channel's faces end in Ga and In. The insulator has just enough extra anions to take the electrons of the faces' cut bonds. The channel is an unstrained, ordered cell of eight atoms, and not a random alloy. The insulator was melted and quenched between the faces by the learned potential PET-MAD, with every mass set to 25 u, under restraints that keep the channel whole, its back bonds free of anions, the anions apart and the film unpolarised. Then r²SCAN relaxed it for up to about eight steps at one k-point, with the channel's inner planes held, and lined up the two sides by the potentials at their atoms. The insulator's edges are medians over 6 cells of the glass alone, which PET-MAD quenched and r²SCAN relaxed. They are from PBE0 with 1/ε∞ of exact exchange, in one snapshot of PET-MAD's zero-point and 300 K vibrations. The channel's edges are HSE06's at r²SCAN's lattice, with the valence edge raised as spin–orbit coupling raises r²SCAN's. The code is our DFT code, but for the channel's lattice and spin–orbit shift and the glass's ε∞, which are VASP's.", "check_against_measurements": {"summary": "This method failed its check, against internal photoemission from one group on 12 channels and photoemission from seven groups on silicon. Between channels, a change in the insulator's conduction edge over the channel's valence edge was 0.68 eV off (root mean square), where 0.5 was allowed and predicting no change gives 0.70. A change of insulator was 0.69 eV off for electrons, against 0.64, and 0.87 for holes, against 0.92. Without silica, both were about twice as far off as predicting no change. Against internal photoemission, the conduction edges of insulators other than silica lay 0.5 eV too low on silicon, on average, and 0.5 eV too high on germanium. Barriers for holes were 0.7 eV too high on average, and Al₂O₃'s and HfO₂'s on silicon 0.9 to 2.3 eV too high. Nine of the alloy channels weren't compared, SiGe among them. The channel's gap, which the barrier for electrons subtracts, is unchecked, as are the density, the permittivity and the bonds.", "properties": {}}, "caveats": ["The potential feels no long-range field, and it sets where the ions near the interface end up, and so the interface's dipole. Melting eight pairs again in r²SCAN moved their mean barriers by up to 0.7 eV, and the standard errors leave that out.", "A stack has a gap if r²SCAN gives it over 0.3 eV at its one k-point. The others are averaged in, and the mean is unsound if they are the majority.", "By our own rule, a cell is partly crystallised if its cations' strongest Bragg peak is over half a perfect crystal's. Glassy ones have 0.15 to 0.4 of it, and some lie between.", "The hybrid's gaps of these glasses can miss those of real films by about 2 eV either way. Silica's is 9.9 eV against a measured 8.9 (Afanas'ev and Stesmans, 2000)."], "this_stack": {"electron_barrier_ev": 2.222, "hole_barrier_ev": 1.464, "r2scan_gap_at_one_k_point_ev": 1.562}, "mean_of_all_stacks": {"electron_barrier_ev": 1.946, "hole_barrier_ev": 1.739, "percent_with_a_gap": 100.0}, "partly_crystallised": false, "strongest_bragg_peak_of_the_cations": 0.379, "mean_atom_of_the_channel_faces": {"bonds_to_insulator_anions": 1.938, "bonds_to_insulator_cations": 0.0, "bonds_along_the_face": 0.0, "share_with_under_four_bonds": 0.062}, "largest_force_left_ev_angstrom": 0.202, "quench_ps": 13.8, "structure_from_learned_potential": {"lattice_angstrom": [[11.782, 0.0, 0.0], [0.0, 11.782, 0.0], [0.0, 0.0, 38.45]], "sites_fractional": [["Ga", 0.0162, 0.0159, 0.3837], ["In", 0.2373, 0.2349, 0.3868], ["Ga", 0.964, 0.471, 0.3875], ["In", 0.2516, 0.7552, 0.3753], ["Ga", 0.5339, 0.0458, 0.3881], ["In", 0.7565, 0.2548, 0.3784], ["Ga", 0.5211, 0.516, 0.3847], ["In", 0.7369, 0.7406, 0.3827], ["As", 0.1107, 0.3739, 0.3492], ["As", 0.393, 0.1362, 0.3477], ["As", 0.1063, 0.8764, 0.3436], ["As", 0.3927, 0.6249, 0.344], ["As", 0.6135, 0.3793, 0.3443], ["As", 0.892, 0.1239, 0.3438], ["As", 0.6111, 0.8844, 0.348], ["As", 0.8839, 0.6231, 0.3466], ["Ga", 0.0028, 0.2521, 0.3063], ["In", 0.2557, 0.0051, 0.3079], ["Ga", 0.9957, 0.7448, 0.3059], ["In", 0.2473, 0.4972, 0.3077], ["Ga", 0.5008, 0.2535, 0.3062], ["In", 0.7499, 0.9984, 0.3071], ["Ga", 0.5027, 0.7568, 0.3062], ["In", 0.7509, 0.5028, 0.3064], ["As", 0.1151, 0.125, 0.2681], ["As", 0.385, 0.375, 0.2681], ["As", 0.1151, 0.625, 0.2681], ["As", 0.385, 0.875, 0.2681], ["As", 0.6151, 0.125, 0.2681], ["As", 0.885, 0.375, 0.2681], ["As", 0.6151, 0.625, 0.2681], ["As", 0.885, 0.875, 0.2681], ["Ga", 0.0, 0.0, 0.2298], ["In", 0.25, 0.25, 0.2298], ["Ga", 0.0, 0.5, 0.2298], ["In", 0.25, 0.75, 0.2298], ["Ga", 0.5, 0.0, 0.2298], ["In", 0.75, 0.25, 0.2298], ["Ga", 0.5, 0.5, 0.2298], ["In", 0.75, 0.75, 0.2298], ["As", 0.1151, 0.375, 0.1915], ["As", 0.385, 0.125, 0.1915], ["As", 0.1151, 0.875, 0.1915], ["As", 0.385, 0.625, 0.1915], ["As", 0.6151, 0.375, 0.1915], ["As", 0.885, 0.125, 0.1915], ["As", 0.6151, 0.875, 0.1915], ["As", 0.885, 0.625, 0.1915], ["Ga", 0.0, 0.25, 0.1532], ["In", 0.25, 0.0, 0.1532], ["Ga", 0.0, 0.75, 0.1532], ["In", 0.25, 0.5, 0.1532], ["Ga", 0.5, 0.25, 0.1532], ["In", 0.75, 0.0, 0.1532], ["Ga", 0.5, 0.75, 0.1532], ["In", 0.75, 0.5, 0.1532], ["As", 0.1151, 0.125, 0.1149], ["As", 0.385, 0.375, 0.1149], ["As", 0.1151, 0.625, 0.1149], ["As", 0.385, 0.875, 0.1149], ["As", 0.6151, 0.125, 0.1149], ["As", 0.885, 0.375, 0.1149], ["As", 0.6151, 0.625, 0.1149], ["As", 0.885, 0.875, 0.1149], ["Ga", 0.003, 0.9958, 0.077], ["In", 0.2515, 0.2483, 0.0776], ["Ga", 0.9987, 0.5019, 0.0774], ["In", 0.2534, 0.7458, 0.0757], ["Ga", 0.5076, 0.9929, 0.0776], ["In", 0.7506, 0.2506, 0.0756], ["Ga", 0.5011, 0.499, 0.0754], ["In", 0.7509, 0.7486, 0.0747], ["As", 0.1124, 0.3723, 0.0409], ["As", 0.3934, 0.1209, 0.0424], ["As", 0.114, 0.8695, 0.0374], ["As", 0.3877, 0.621, 0.0345], ["As", 0.6159, 0.3766, 0.0346], ["As", 0.8921, 0.1221, 0.0386], ["As", 0.6182, 0.8744, 0.034], ["As", 0.8875, 0.6216, 0.0359], ["Ga", 0.9915, 0.2599, 0.0013], ["In", 0.2719, 0.9834, 0.0064], ["Ga", 0.0215, 0.7266, 0.9969], ["In", 0.2327, 0.5013, 0.0013], ["Ga", 0.5148, 0.2253, 0.0019], ["In", 0.7424, 0.0262, 0.9993], ["Ga", 0.4816, 0.7663, 0.9952], ["In", 0.7784, 0.4739, 0.9972], ["O", 0.3736, 0.8676, 0.9793], ["O", 0.3062, 0.6343, 0.8795], ["O", 0.2508, 0.4115, 0.6424], ["O", 0.0869, 0.8353, 0.8222], ["O", 0.6141, 0.8617, 0.5694], ["O", 0.9529, 0.9875, 0.4258], ["O", 0.8902, 0.3182, 0.8918], ["Ba", 0.2808, 0.191, 0.6284], ["Ba", 0.7528, 0.9583, 0.7067], ["O", 0.6607, 0.4634, 0.5039], ["Ba", 0.7424, 0.1772, 0.9201], ["O", 0.961, 0.0947, 0.8561], ["Ba", 0.0144, 0.6033, 0.5339], ["O", 0.0893, 0.325, 0.8319], ["O", 0.1591, 0.5934, 0.8108], ["O", 0.4755, 0.5372, 0.5525], ["Ba", 0.1307, 0.7923, 0.6157], ["Zr", 0.1422, 0.9413, 0.5343], ["Zr", 0.2103, 0.7421, 0.8473], ["Ba", 0.0463, 0.7156, 0.7638], ["Ba", 0.5998, 0.0769, 0.8289], ["Ba", 0.9583, 0.1903, 0.5547], ["Ba", 0.2512, 0.7296, 0.9365], ["Ba", 0.9194, 0.3692, 0.7026], ["O", 0.2217, 0.8038, 0.7354], ["Zr", 0.1766, 0.486, 0.6892], ["O", 0.9426, 0.9199, 0.6696], ["Ba", 0.2528, 0.3074, 0.5193], ["O", 0.0074, 0.5538, 0.4247], ["O", 0.7402, 0.7437, 0.8835], ["O", 0.6315, 0.6093, 0.4024], ["O", 0.2747, 0.8809, 0.561], ["O", 0.8522, 0.7185, 0.8006], ["O", 0.2611, 0.2733, 0.439], ["Ba", 0.6499, 0.1758, 0.6238], ["Ba", 0.8126, 0.8872, 0.5955], ["Ba", 0.7876, 0.5361, 0.8809], ["Ba", 0.5244, 0.4919, 0.9435], ["Ba", 0.3287, 0.4177, 0.8666], ["O", 0.6549, 0.8896, 0.7984], ["O", 0.2757, 0.2252, 0.9005], ["O", 0.0219, 0.4551, 0.6484], ["Zr", 0.3205, 0.7358, 0.6937], ["O", 0.2999, 0.8915, 0.6703], ["O", 0.8824, 0.4322, 0.8222], ["Ba", 0.3863, 0.5496, 0.6158], ["Ba", 0.4934, 0.8903, 0.6302], ["O", 0.4079, 0.3874, 0.8058], ["Ba", 0.2381, 0.2873, 0.7718], ["O", 0.4653, 0.0942, 0.6036], ["O", 0.0422, 0.5549, 0.7173], ["O", 0.8783, 0.3412, 0.9803], ["O", 0.743, 0.7463, 0.7283], ["Ba", 0.525, 0.7094, 0.8617], ["Ba", 0.0188, 0.1943, 0.4531], ["Ba", 0.1647, 0.9978, 0.7097], ["O", 0.7522, 0.8018, 0.4322], ["O", 0.5254, 0.7045, 0.9539], ["O", 0.5944, 0.0559, 0.8883], ["O", 0.8575, 0.1159, 0.6077], ["Zr", 0.9092, 0.2557, 0.846], ["O", 0.3491, 0.7886, 0.8225], ["O", 0.2704, 0.7611, 0.427], ["Zr", 0.5625, 0.3987, 0.539], ["Ba", 0.1631, 0.0377, 0.8386], ["O", 0.0227, 0.9579, 0.5688], ["Ba", 0.7563, 0.773, 0.9461], ["O", 0.8556, 0.1579, 0.6883], ["O", 0.4248, 0.2597, 0.9641], ["Zr", 0.0391, 0.4866, 0.8311], ["Ba", 0.6166, 0.4118, 0.8168], ["O", 0.8165, 0.0026, 0.9512], ["Ba", 0.505, 0.7752, 0.436], ["O", 0.6773, 0.9666, 0.6508], ["Ba", 0.9219, 0.6699, 0.6737], ["Ba", 0.3869, 0.9036, 0.7693], ["Ba", 0.6456, 0.6974, 0.5277], ["O", 0.1743, 0.0827, 0.5058], ["O", 0.7436, 0.5334, 0.948], ["O", 0.4654, 0.9993, 0.4281], ["O", 0.4422, 0.4647, 0.4213], ["O", 0.9818, 0.8019, 0.958], ["O", 0.9774, 0.423, 0.5718], ["Ba", 0.7745, 0.5268, 0.4533], ["Ba", 0.7601, 0.0116, 0.4548], ["O", 0.118, 0.6161, 0.9796], ["Ba", 0.9741, 0.7652, 0.4506], ["O", 0.3171, 0.5491, 0.7136], ["O", 0.7711, 0.5093, 0.6733], ["O", 0.5969, 0.6183, 0.7948], ["O", 0.1205, 0.8135, 0.5018], ["Ba", 0.3132, 0.6761, 0.5241], ["O", 0.1878, 0.5788, 0.5846], ["O", 0.4539, 0.7477, 0.7307], ["O", 0.647, 0.1432, 0.4067], ["O", 0.8665, 0.361, 0.4071], ["O", 0.7477, 0.2247, 0.8335], ["O", 0.1943, 0.857, 0.8868], ["O", 0.1986, 0.5061, 0.4988], ["O", 0.8804, 0.1366, 0.4936], ["O", 0.5573, 0.4909, 0.8773], ["Ba", 0.482, 0.2748, 0.447], ["O", 0.4821, 0.7895, 0.4975], ["O", 0.2458, 0.0699, 0.9601], ["O", 0.4535, 0.6914, 0.6583], ["O", 0.0803, 0.2337, 0.9622], ["O", 0.8537, 0.6665, 0.4961], ["O", 0.1536, 0.3387, 0.7146], ["O", 0.9128, 0.6951, 0.6054], ["Ba", 0.4571, 0.0351, 0.9351], ["Zr", 0.7049, 0.7404, 0.7789], ["Ba", 0.5934, 0.6075, 0.7001], ["Ba", 0.0201, 0.4415, 0.9355], ["Ba", 0.0353, 0.0023, 0.939], ["Ba", 0.2562, 0.9764, 0.4478], ["O", 0.1931, 0.6582, 0.6641], ["O", 0.6466, 0.3533, 0.5814], ["Ba", 0.4685, 0.9891, 0.5444], ["Ba", 0.8111, 0.4899, 0.6084], ["O", 0.249, 0.0767, 0.7755], ["Zr", 0.1146, 0.4358, 0.6041], ["Zr", 0.9424, 0.0807, 0.6519], ["O", 0.1442, 0.0899, 0.3999], ["O", 0.617, 0.134, 0.9785], ["O", 0.4668, 0.2805, 0.5142], ["O", 0.2498, 0.4244, 0.9521], ["Ba", 0.2264, 0.5118, 0.437], ["Ba", 0.369, 0.593, 0.7757], ["O", 0.0254, 0.5511, 0.8766], ["Ba", 0.8761, 0.8646, 0.8472], ["O", 0.1032, 0.1148, 0.6553], ["O", 0.1735, 0.2892, 0.5811], ["Zr", 0.2552, 0.2447, 0.949]]}, "structure_after_r2scan": {"lattice_angstrom": [[11.782, 0.0, 0.0], [0.0, 11.782, 0.0], [0.0, 0.0, 38.45]], "sites_fractional": [["Ga", 0.0143, 0.0118, 0.3842], ["In", 0.236, 0.2304, 0.3882], ["Ga", 0.9582, 0.472, 0.3876], ["In", 0.2521, 0.756, 0.3763], ["Ga", 0.5305, 0.045, 0.3878], ["In", 0.7531, 0.2536, 0.3782], ["Ga", 0.5182, 0.516, 0.3827], ["In", 0.7319, 0.7379, 0.3827], ["As", 0.1087, 0.3713, 0.3497], ["As", 0.3907, 0.1365, 0.3474], ["As", 0.1051, 0.8735, 0.3435], ["As", 0.3911, 0.6277, 0.3428], ["As", 0.6124, 0.3777, 0.3431], ["As", 0.8916, 0.124, 0.344], ["As", 0.6092, 0.8833, 0.3473], ["As", 0.8823, 0.6244, 0.3463], ["Ga", 0.0023, 0.2518, 0.3068], ["In", 0.2546, 0.0038, 0.3085], ["Ga", 0.9947, 0.7437, 0.3059], ["In", 0.2455, 0.4955, 0.3085], ["Ga", 0.5001, 0.2523, 0.306], ["In", 0.7498, 0.998, 0.3076], ["Ga", 0.5034, 0.7575, 0.306], ["In", 0.751, 0.5026, 0.3066], ["As", 0.1151, 0.125, 0.2681], ["As", 0.385, 0.375, 0.2681], ["As", 0.1151, 0.625, 0.2681], ["As", 0.385, 0.875, 0.2681], ["As", 0.6151, 0.125, 0.2681], ["As", 0.885, 0.375, 0.2681], ["As", 0.6151, 0.625, 0.2681], ["As", 0.885, 0.875, 0.2681], ["Ga", 0.0, 0.0, 0.2298], ["In", 0.25, 0.25, 0.2298], ["Ga", 0.0, 0.5, 0.2298], ["In", 0.25, 0.75, 0.2298], ["Ga", 0.5, 0.0, 0.2298], ["In", 0.75, 0.25, 0.2298], ["Ga", 0.5, 0.5, 0.2298], ["In", 0.75, 0.75, 0.2298], ["As", 0.1151, 0.375, 0.1915], ["As", 0.385, 0.125, 0.1915], ["As", 0.1151, 0.875, 0.1915], ["As", 0.385, 0.625, 0.1915], ["As", 0.6151, 0.375, 0.1915], ["As", 0.885, 0.125, 0.1915], ["As", 0.6151, 0.875, 0.1915], ["As", 0.885, 0.625, 0.1915], ["Ga", 0.0, 0.25, 0.1532], ["In", 0.25, 0.0, 0.1532], ["Ga", 0.0, 0.75, 0.1532], ["In", 0.25, 0.5, 0.1532], ["Ga", 0.5, 0.25, 0.1532], ["In", 0.75, 0.0, 0.1532], ["Ga", 0.5, 0.75, 0.1532], ["In", 0.75, 0.5, 0.1532], ["As", 0.1151, 0.125, 0.1149], ["As", 0.385, 0.375, 0.1149], ["As", 0.1151, 0.625, 0.1149], ["As", 0.385, 0.875, 0.1149], ["As", 0.6151, 0.125, 0.1149], ["As", 0.885, 0.375, 0.1149], ["As", 0.6151, 0.625, 0.1149], ["As", 0.885, 0.875, 0.1149], ["Ga", 0.0004, 0.9982, 0.0772], ["In", 0.2505, 0.2498, 0.0777], ["Ga", 0.9954, 0.5055, 0.0776], ["In", 0.2515, 0.7489, 0.0753], ["Ga", 0.5042, 0.9956, 0.0766], ["In", 0.7479, 0.2519, 0.0758], ["Ga", 0.4994, 0.5001, 0.0754], ["In", 0.7464, 0.7527, 0.0744], ["As", 0.1109, 0.3775, 0.0427], ["As", 0.3863, 0.1219, 0.041], ["As", 0.1084, 0.8719, 0.038], ["As", 0.3853, 0.6218, 0.0346], ["As", 0.6099, 0.3746, 0.0354], ["As", 0.8902, 0.1256, 0.039], ["As", 0.6129, 0.8775, 0.033], ["As", 0.882, 0.6238, 0.0365], ["Ga", 0.9901, 0.2684, 0.0033], ["In", 0.259, 0.9886, 0.0044], ["Ga", 0.0141, 0.7308, 0.9976], ["In", 0.2237, 0.5082, 0.0017], ["Ga", 0.5079, 0.2274, 0.0004], ["In", 0.7416, 0.0306, 0.9987], ["Ga", 0.4708, 0.7677, 0.9944], ["In", 0.77, 0.475, 0.9982], ["O", 0.3534, 0.8606, 0.9809], ["O", 0.2834, 0.6557, 0.8806], ["O", 0.2467, 0.4269, 0.6384], ["O", 0.0904, 0.8482, 0.8122], ["O", 0.5942, 0.8697, 0.5734], ["O", 0.9472, 0.9831, 0.4256], ["O", 0.891, 0.3055, 0.8954], ["Ba", 0.2708, 0.2038, 0.6287], ["Ba", 0.7702, 0.9469, 0.7097], ["O", 0.6256, 0.421, 0.4925], ["Ba", 0.7188, 0.1848, 0.9179], ["O", 0.9415, 0.1016, 0.846], ["Ba", 0.9747, 0.6421, 0.5452], ["O", 0.0505, 0.3552, 0.8262], ["O", 0.1439, 0.6052, 0.8142], ["O", 0.4854, 0.5269, 0.5542], ["Ba", 0.1437, 0.848, 0.6225], ["Zr", 0.1196, 0.9432, 0.5342], ["Zr", 0.1971, 0.7539, 0.8437], ["Ba", 0.0496, 0.712, 0.7579], ["Ba", 0.6322, 0.048, 0.8312], ["Ba", 0.9313, 0.2052, 0.5544], ["Ba", 0.2112, 0.7531, 0.9346], ["Ba", 0.9207, 0.3617, 0.6992], ["O", 0.2154, 0.8179, 0.7345], ["Zr", 0.1747, 0.4895, 0.686], ["O", 0.9299, 0.8994, 0.6601], ["Ba", 0.2396, 0.3023, 0.5174], ["O", 0.0007, 0.5552, 0.4246], ["O", 0.7345, 0.7404, 0.8847], ["O", 0.6284, 0.6061, 0.4017], ["O", 0.2538, 0.8964, 0.5618], ["O", 0.8841, 0.6614, 0.8068], ["O", 0.2595, 0.2674, 0.4398], ["Ba", 0.6372, 0.1787, 0.6237], ["Ba", 0.7963, 0.8861, 0.5976], ["Ba", 0.764, 0.5298, 0.8866], ["Ba", 0.4955, 0.5013, 0.944], ["Ba", 0.2741, 0.4402, 0.8623], ["O", 0.7176, 0.8659, 0.8036], ["O", 0.2334, 0.2519, 0.8993], ["O", 0.0147, 0.4577, 0.6457], ["Zr", 0.3155, 0.7395, 0.6944], ["O", 0.2976, 0.8947, 0.6707], ["O", 0.8371, 0.432, 0.8275], ["Ba", 0.3681, 0.5745, 0.6117], ["Ba", 0.4916, 0.9, 0.635], ["O", 0.3784, 0.4059, 0.8056], ["Ba", 0.2131, 0.3115, 0.7692], ["O", 0.4514, 0.0992, 0.607], ["O", 0.0368, 0.5399, 0.7155], ["O", 0.8832, 0.354, 0.9809], ["O", 0.7691, 0.7323, 0.7343], ["Ba", 0.5144, 0.7196, 0.8671], ["Ba", 0.0116, 0.1854, 0.4542], ["Ba", 0.1585, 0.0195, 0.7111], ["O", 0.7461, 0.7996, 0.4319], ["O", 0.5215, 0.7249, 0.9516], ["O", 0.5819, 0.0344, 0.8893], ["O", 0.8502, 0.1318, 0.6117], ["Zr", 0.8926, 0.2681, 0.8464], ["O", 0.3454, 0.8003, 0.8234], ["O", 0.271, 0.7638, 0.4277], ["Zr", 0.5553, 0.3823, 0.537], ["Ba", 0.1426, 0.0507, 0.8327], ["O", 0.9997, 0.9457, 0.5695], ["Ba", 0.7495, 0.7763, 0.9469], ["O", 0.9047, 0.1259, 0.6959], ["O", 0.4238, 0.256, 0.9608], ["Zr", 0.9873, 0.5211, 0.8278], ["Ba", 0.5906, 0.407, 0.8219], ["O", 0.805, 0.0076, 0.9494], ["Ba", 0.5022, 0.7697, 0.4385], ["O", 0.6735, 0.9831, 0.6573], ["Ba", 0.9242, 0.6581, 0.6673], ["Ba", 0.3664, 0.9143, 0.7688], ["Ba", 0.624, 0.7011, 0.5332], ["O", 0.1523, 0.0809, 0.5042], ["O", 0.7173, 0.5341, 0.9513], ["O", 0.4663, 0.9902, 0.4271], ["O", 0.4353, 0.4599, 0.4175], ["O", 0.9815, 0.8118, 0.9589], ["O", 0.9622, 0.4321, 0.57], ["Ba", 0.7654, 0.5218, 0.4547], ["Ba", 0.7487, 0.01, 0.454], ["O", 0.1078, 0.619, 0.9795], ["Ba", 0.9607, 0.7605, 0.4521], ["O", 0.3007, 0.5569, 0.7161], ["O", 0.76, 0.4976, 0.6748], ["O", 0.6018, 0.6143, 0.7942], ["O", 0.1038, 0.8101, 0.5035], ["Ba", 0.2894, 0.6754, 0.5221], ["O", 0.1728, 0.5802, 0.5798], ["O", 0.4462, 0.7573, 0.7316], ["O", 0.642, 0.144, 0.4059], ["O", 0.8604, 0.3623, 0.4062], ["O", 0.7226, 0.2308, 0.8442], ["O", 0.1387, 0.8633, 0.882], ["O", 0.2245, 0.4983, 0.4941], ["O", 0.8652, 0.1358, 0.493], ["O", 0.5374, 0.5047, 0.8797], ["Ba", 0.4894, 0.2862, 0.4502], ["O", 0.4668, 0.7957, 0.4999], ["O", 0.2454, 0.0656, 0.9556], ["O", 0.4482, 0.6927, 0.6604], ["O", 0.0824, 0.2317, 0.9662], ["O", 0.8265, 0.6649, 0.4988], ["O", 0.1591, 0.3309, 0.7057], ["O", 0.8571, 0.6797, 0.6009], ["Ba", 0.4641, 0.0151, 0.9402], ["Zr", 0.7357, 0.7127, 0.7845], ["Ba", 0.5962, 0.6148, 0.7026], ["Ba", 0.0217, 0.4338, 0.9325], ["Ba", 0.021, 0.0188, 0.9369], ["Ba", 0.2584, 0.9777, 0.4492], ["O", 0.1841, 0.6674, 0.664], ["O", 0.6594, 0.3298, 0.5743], ["Ba", 0.4498, 0.9976, 0.5461], ["Ba", 0.7914, 0.4731, 0.6085], ["O", 0.2343, 0.0965, 0.771], ["Zr", 0.1032, 0.4393, 0.6002], ["Zr", 0.9441, 0.0661, 0.6499], ["O", 0.1427, 0.0847, 0.4003], ["O", 0.6135, 0.1357, 0.9795], ["O", 0.4506, 0.2616, 0.5188], ["O", 0.2486, 0.4253, 0.9545], ["Ba", 0.2243, 0.5057, 0.4337], ["Ba", 0.3704, 0.6058, 0.7773], ["O", 0.9925, 0.5621, 0.8758], ["Ba", 0.898, 0.8449, 0.8509], ["O", 0.109, 0.0719, 0.6458], ["O", 0.1546, 0.2887, 0.5802], ["Zr", 0.2509, 0.246, 0.948]]}, "definitions": "The barrier for holes is the channel's valence edge less the insulator's, and that for electrons is the insulator's conduction edge less the channel's. By our own rule, the glass's valence edge passes over one filled level for every 20 anions, which in oxides usually puts it 0.2 to 0.7 eV under the highest, and with nitrogen can put it further. Its conduction edge passes over up to as many empty levels that are spread over fewer than ten atoms.", "run_times": ["r²SCAN and HSE06 on the channel's crystal in our DFT code (8 atoms): 279 s on 16 vCPUs (AMD EPYC).", "melt, quench and vibrations of the glass with PET-MAD, 6 runs (88 atoms): 732 to 1,873 s each on 4 vCPUs (AMD EPYC, Intel Xeon).", "r²SCAN relaxation of the glass in our DFT code, 6 runs (88 atoms): 224 to 3,549 s each on 16 vCPUs (AMD EPYC, Intel Xeon).", "levels of the glass in our DFT code, once with HSE06 and twice with dielectric-dependent PBE0, 6 runs (88 atoms): 292 to 3,812 s each on 16 vCPUs (AMD EPYC, Intel Xeon).", "melt and quench of the insulator on the channel with PET-MAD, 10 runs (221 atoms): 909 to 2,658 s each on 16 vCPUs (AMD EPYC).", "r²SCAN relaxation of the stack in our DFT code, 10 runs (221 atoms): 402 to 1,176 s each on 16 vCPUs (Intel Xeon)."]}